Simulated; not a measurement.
{"defect": "a dangling bond on Si, backed by three O", "passivant": "Sb in place of the Si", "place": "4.6 Å into the amorphous SiO₂ from interface 1, the Si face, (0001), of 4H-SiC under SiO₂", "stack": "SiO₂ on the polar faces of 4H-SiC", "series": ["one dangling bond's passivants (at H189, a dangling bond on Si, backed by three O) in a stack of SiO₂ on the polar faces of 4H-SiC, by the passivant", "Sb in place of the Si on the dangling bonds in a stack of SiO₂ on the polar faces of 4H-SiC"], "model": "The clean cell has 282 atoms and is 11.1 × 11.1 Å in the plane. It repeats 15 Å of 4H-SiC and 11 Å of amorphous SiO₂, with no vacuum. In the plane the 4H-SiC has r²SCAN's lattice constant (a = 3.078 Å). The film is one small, fully bonded network of about 2.2 g/cm³, which stands in for the glass. Interface 1 has 11 Si–O bonds to the film, with one C adatom on three Si. Interface 2 has eight C–Si and three C–O bonds to the film. The cell is one of 48 networks that were annealed by switching bonds under a model of springs, with eight H atoms on chosen sorts of site. The learned potential PET-MAD relaxed the lowest, and r²SCAN chose among eight for a low energy, a clean gap, a small field in the channel and a usual density. The cell was aged until 47 anneals and pushes with PET-MAD proposed nothing that r²SCAN put 0.01 eV lower. r²SCAN then relaxed its atoms and its period. A real interface has many local structures, and this is only one.", "method": "Plane-wave PAW DFT in our DFT code, with waves that fade out about a cutoff of 510 eV and end at 561, the one k-point (¼, ¼, ¼) and 0.01 eV of Gaussian smearing. The meta-GGA r²SCAN and the screened hybrid HSE06 each relaxed all the atoms, at a fixed lattice. The learned potential PET-MAD, which knows no charge, relaxed 12 starts of the bare defect and 14 with the passivant, and proposed their forms. Rough neutral single points, and then the relaxed states' orbitals, suggested which charges could be stable with the Fermi level between about -1.6 and 4.7 eV on HSE06's scale below. No charge past ±4 was tried, nor past ±2 in a cell that differs from the clean one only by an O atom or an added H. r²SCAN relaxed the likeliest forms, and any that were built by rule, with the charge +1, 0 or −1 when bare and +2, 0 or −2 with the passivant. HSE06 relaxed the lowest of them, and further starts. Each charge's lowest state was then solved again with a free spin and a search for lower electronic states. A charge counts only if it stays at the defect, and its periodic images are removed by this study's own solution of Komsa and Pasquarello's model for layered dielectrics. The single points are only of the charges that HSE06 holds. So small a cell can't show a shallow level. A layer's band edges are calculated apart, in the same functional on a k-mesh, and lined up by the potential at its inner atoms. They are the bulk material's, and lack a thin layer's confinement, though a monolayer's are those of the lone sheet. A crystal's have r²SCAN's shift from spin–orbit coupling, which nothing else has, and a glass's lie in the tails of its bands. No energy has vibrations or temperature.", "known_errors": "Against 10 measured activation energies of H₂'s reaction with dangling bonds and of the H's loss, with zero-point terms, HSE06 was 0.35 eV off on average (16% of their size). That missed our marks, but beat predicting no change between like cases. The others' mean misses were: HISS 0.36 eV (17%), r²SCAN 0.39 eV (18%). At the Si and Ge of a channel, its barriers counted from H₂ in the gas were on average 0.33 eV too low (21%), and its energies to free an H atom 0.48 eV too high (18%). Some of the measured barriers count from H₂ dissolved in the oxide, which could move that first error by 0.1 eV (6%) either way. Those are all in Si, SiGe, SiC or SiO₂, and no other material's, passivant's or step's energy was checked. r²SCAN's anharmonic X–H stretches were on average 2.6% from 12 measured ones, some of them on free surfaces. That failed our check, as it did no better between like cases than predicting no change. Against 10 measured levels of dangling bonds at Si and SiC under SiO₂, HSE06 was 0.58 eV off on average (28% of the gap). That failed our check, as it did no better between like cases than predicting no change. On Si its +1/0 levels were on average 0.31 eV too low (28%), and its 0/−1 levels 0.13 eV too high (12%). On SiC those of a C adatom over a second-layer C, which may not be the measured centre, were 2.01 eV too high (62%). On the hollow site, which was tried afterwards, its +1/0 level was 0.43 eV too low (13%), and its 0/−1 level 0.92 eV too high (28%). Against 46 measured levels of main-group defects in bulk crystals, placed in the middle of such stacks' channels, HSE06 gave a value for 43, and was 0.13 eV off on average (7% of the gap). That missed our marks, but beat predicting no change between like cases. Against 24 measured levels of transition metals placed likewise, HSE06 was 0.18 eV off on average (13% of the gap). That passed our check. Against 9 measured levels in insulators, which are less surely assigned, HSE06 gave a value for 7, and was 0.54 eV off on average (8% of the insulator's calculated gap), mostly too low. That missed our marks, but beat predicting no change between like cases. Against 36 measured valence offsets at insulators, HSE06 was 0.73 eV off on average (36% of their size), mostly too low. That missed our marks, but beat predicting no change between like cases. HSE06's isotropic hyperfine couplings were a median of 22% from 9 measured ones. That missed our marks, but beat predicting no change between like cases. This stack's HSE06 barrier for holes from 4H-SiC into amorphous SiO₂, at its (0001) face, is 0.64 eV (23%) under the median of 4 laboratories' measurements, which span 1.1 eV. This stack's HSE06 barrier for electrons from the valence edge of 4H-SiC into amorphous SiO₂, at its (0001) face, is 0.72 eV (12%) under one laboratory's measurement. A 4×4 k-mesh moved r²SCAN's formation energies of seven defects by up to 0.03 eV (about 1%) in a stack on Si that is 12 Å wide, and a Si vacancy's by 0.18 eV (about 5%) in one of 11 Å. The search for forms had one round unless the method says two, and it can miss a lower one, above all in a glass. After one round, a harder search put some charge over 0.1 eV lower in r²SCAN in 18 of 70 random defects, by 0.55 eV on average (19% of those formation energies) and up to 1.3. After two, a third round did so in 8 of 50 others, by 0.47 eV on average (23% of those formation energies) and up to 1.0. A state with fewer than two unpaired electrons had our DFT code's light search for lower electronic states, and its standard one lowered none of 180 such states. In 139 defects, VASP's r²SCAN levels on the same structures differed by 0.02 eV on average (0.8% of the first layer's HSE06 gap). In 73 cases drawn at random, a wider search from another seed found a passivated form over 0.1 eV lower in r²SCAN for 21, by up to 3.44 eV (74% of its binding energy). In 69 cases, VASP's r²SCAN binding energy on the same structures differed by 0.03 eV on average (0.5%).", "notes": ["Bare: The defect may have further levels in its own layer's wider gap, since a charge whose orbital lies in the bands of 4H-SiC can't be kept on it here.", "With the passivant: Other charges were tried only in r²SCAN, which gave none that HSE06 took up. This cell can't show a shallow level.", "With the passivant: The defect may have further levels in its own layer's wider gap, since a charge whose orbital lies in the bands of 4H-SiC can't be kept on it here."], "conventions": "Edges, levels and orbitals count from each functional's own valence edge of 4H-SiC, where that layer comes nearest to the bare defect. A built-in field makes that edge vary with depth, which moves any energy that changes the charge. A binding energy is what it takes to remove the passivant, and a reaction energy is negative where passivation gives energy off. A solid element has its r²SCAN structure, a dense k-mesh, and no spin unless it's Cr, Mn, Fe, Co or Ni. An energy at an edge or at mid-gap has the Fermi level there in 4H-SiC, and each defect in its lowest held charge. Atoms keep their numbers in the clean stack, added ones follow those, and z runs across the layers. Each near atom is at its periodic image nearest the defect, so a bond may cross the cell's edge. An IAO charge is an atom's charge in our DFT code's intrinsic atomic orbitals.", "band_edges_eV": {"HSE06": {"4H-SiC": {"valence": 0.0, "conduction": 3.13}, "amorphous SiO₂": {"valence": -2.35, "conduction": 5.12}}, "HISS": {"4H-SiC": {"valence": 0.0, "conduction": 3.67}, "amorphous SiO₂": {"valence": -2.7, "conduction": 5.84}}, "TASK": {"4H-SiC": {"valence": 0.0, "conduction": 2.96}, "amorphous SiO₂": {"valence": -2.17, "conduction": 6.33}}, "r²SCAN": {"4H-SiC": {"valence": 0.0, "conduction": 2.6}, "amorphous SiO₂": {"valence": -1.92, "conduction": 4.44}}, "G₀W₀ from HSE06, in the bulk crystal, on HSE06's scale, with no like correction to the defect's levels": {"known_error": "G₀W₀'s edges aren't shown to be better than the hybrids'. It has no vertex terms or vibrations, its gap of Si is 1.41 eV, or 26% over the 1.12 measured at room temperature, and a start from r²SCAN made seven crystals' gaps 6 to 15% narrower.", "4H-SiC": {"valence": -0.68, "conduction": 3.01}}}, "reaction_energy_at_mid-gap_eV": {"exchanging atoms with rhombohedral Sb and Si": {"HSE06": 1.8, "HISS": 2.06, "r²SCAN": 1.48}}, "effect on the gap of 4H-SiC": {"bare, it has a deep level in the gap; with the passivant, it is neutral across the gap": ["HSE06", "HISS", "r²SCAN"]}, "lowest_held_charges_as_the_Fermi_level_rises_through_that_gap": {"bare": {"HSE06": ["+1", "0", "−1"], "HISS": ["+1", "0", "−1"], "TASK": ["+1", "0"], "r²SCAN": ["+1", "0"]}, "passivated": {"HSE06": ["0"], "HISS": ["0"], "r²SCAN": ["0"]}}, "charge_transition_levels_eV": {"bare": {"+1/0": {"HSE06": 2.06, "HISS": 2.41, "TASK": 1.52, "r²SCAN": 1.5}, "0/−1": {"HSE06": 3.11, "HISS": 3.63, "TASK": 3.08, "r²SCAN": 2.72}}, "passivated": "No deep level was found."}, "agreement_of_the_functionals": {"all_give_the_reaction_with_the_elements_one_sign": true, "all_give_one_effect_on_the_gap": true}, "bare_at_mid-gap_in_HSE06": [{"charge": "+1", "net_spin_moment_mu_B": 0, "atoms": [{"atom": "Si188", "bonds_angstrom": {"O274": 1.558, "O224": 1.594, "O276": 1.622, "O244": 1.756}, "bond_angles_degrees": [87.5, 101.1, 113.5, 114.1, 117.6, 117.8], "iao_charge": 1.84, "iao_charge_in_the_clean_stack": 1.55}], "new_bonds_angstrom": {"Si188–O244": 1.76}, "largest_move_of_a_host_atom_angstrom": {"within 5 Å": 0.95, "beyond": 0.1}, "included_correction_for_periodic_images_eV": 0.2}], "passivated_in_HSE06": [{"charge": "0", "net_spin_moment_mu_B": 0, "atoms": [{"atom": "Sb283", "bonds_angstrom": {"O276": 1.936, "O274": 1.94, "O224": 2.012}, "bond_angles_degrees": [88.0, 89.2, 94.6], "iao_charge": 1.55}], "new_bonds_angstrom": {"O224–Sb283": 2.01, "O274–Sb283": 1.94, "O276–Sb283": 1.94}, "largest_move_of_a_host_atom_angstrom": {"within 5 Å": 0.23, "beyond": 0.07}, "included_correction_for_periodic_images_eV": 0.0, "near_atoms_angstrom": {"Sb283": [0.0, 0.0, 0.0], "O276": [1.73, -0.1, 0.86], "O274": [-0.02, -1.94, -0.03], "O224": [0.75, -0.01, -1.87], "O248": [-1.65, -0.77, -2.03], "O245": [1.19, 2.65, -0.42], "Si205": [-0.34, -0.45, -2.95], "Si203": [3.11, -0.32, 0.06], "Si199": [-0.97, -3.18, -0.31], "O235": [-1.04, 2.77, -1.67], "O259": [-3.11, -0.75, 1.4], "O244": [3.06, -1.61, -0.92], "O247": [3.36, 1.07, -0.76], "Si218": [0.0, 3.67, -0.83], "O280": [-2.54, -2.79, -0.19], "Si207": [2.81, 2.57, -0.53], "Si211": [-3.15, -0.26, -2.37]}}], "charges_tried_and_not_held_with_the_passivant": {"r²SCAN": {"+2": "a hole lay in the stack's own filled states, wholly or in part", "−2": "an electron lay in the stack's own empty states, wholly or in part"}}, "run_times": ["r²SCAN relaxation in our DFT code, 11 runs (281 to 282 atoms): 48 to 261 s each on 16 vCPUs (AMD EPYC, Intel Xeon).", "search of the defect's forms with the learned potential PET-MAD, 2 runs (281 atoms): 217 to 264 s each on 16 vCPUs (AMD EPYC).", "r²SCAN single point with a search for lower states in our DFT code, 5 runs (281 to 282 atoms): 100 to 164 s each on 16 vCPUs (AMD EPYC, Intel Xeon).", "r²SCAN rough single points on the proposed forms in our DFT code, 3 runs (281 atoms): 63 to 81 s each on 16 vCPUs (AMD EPYC).", "HSE06 relaxation in our DFT code, 2 runs (281 to 282 atoms): 221 to 229 s each on 16 vCPUs (AMD EPYC).", "HSE06 single point with a search for lower states in our DFT code, 4 runs (281 to 282 atoms): 29 to 39 s each on one H200.", "HSE06 relaxation in our DFT code, 3 runs (281 atoms): 17 to 24 s each on one H200.", "HISS single point with a search for lower states in our DFT code, 4 runs (281 to 282 atoms): 45 to 70 s each on one H200.", "TASK single point with a search for lower states in our DFT code, 4 runs (281 to 282 atoms): 84 to 143 s each on 16 vCPUs (AMD EPYC).", "HSE06 single point with a search for lower states in our DFT code (281 atoms): 607 s on 32 vCPUs (Intel Xeon).", "HISS single point with a search for lower states in our DFT code (281 atoms): 781 s on 32 vCPUs (AMD EPYC)."]}